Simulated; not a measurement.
{"material": "amorphous Be₀.₇La₀.₃O₁.₁₅ on 4H-SiC", "family": "amorphous insulators on GaN and silicon carbide", "design": {"channel": "4H-SiC", "host": "Be", "guest": "La", "share": 0.3, "nitrogen": 0}, "what": "one cell of amorphous Be₀.₇La₀.₃O₁.₁₅", "formula": "Be42La18O69", "method": "Quenched from the melt with the learned potential PET-MAD, which also gave the vibrations, and relaxed with its cell in r²SCAN (our DFT code). The gap with vibrations is from one snapshot, so its difference from the gap at rest is noisy. A gap is at Γ. It passes over one filled level for every 20 anions, and up to as many empty ones that are spread over fewer than ten atoms. The optical permittivity is from r²SCAN in VASP.", "check_against_measurements": {"summary": "Barriers for holes were compared with 18 photoemission values from three groups, mostly of simple oxides on GaN. A change of insulator within one group's values was 0.63 eV off, against 1.03 eV for predicting no change, but among the metal oxides alone it was hardly better than predicting no change. Barriers for electrons failed the same check (1.6 eV off, no better than no change), and oxynitrides, the interface's own dipole and the other properties are unchecked.", "properties": {"barrier for holes": {"bar": "missed, with an error in a change of 0.63 eV, where 0.5 was allowed and predicting no change gives 1.03", "least_change_taken_as_resolved": "0.65 eV"}}, "failed": {"barrier for electrons": "an error in a change of 1.63 eV, against a bar of 0.50 and 1.60 for predicting no change"}}, "known_limit": "Against 12 measured cases on GaN and SiC, ten of this method's conduction edges were within about 0.8 eV, as often high as low. MgO's was about 3 eV too low, and that of an oxide of Al and Ti 1.5 eV too high. So a change in the barrier for electrons between insulators was no better than predicting none.", "caveats": ["By our own rule, a cell is partly crystallised if its cations' strongest Bragg peak is over half a perfect crystal's. Glassy ones have 0.15 to 0.4 of it, and some lie between.", "The hybrid's gaps of these glasses can miss those of real films by about 2 eV either way. Silica's is 9.9 eV against a measured 8.9 (Afanas'ev and Stesmans, 2000), and MgO's barriers on GaN are 2.3 eV for holes and 0.1 for electrons, against a measured 1.2 and 2.8 (Supardan and colleagues, 2019)."], "quench_ps": 15.0, "partly_crystallised": false, "density_g_cm3": 4.386, "optical_permittivity_zz": 3.339, "gap_ev": {"r2scan": 4.582, "hse06": 5.769, "dielectric_dependent_pbe0": 6.986, "dielectric_dependent_pbe0_with_vibrations": 6.729}, "cations": {"Be": {"anions_around": 3.548, "median_bond_angstrom": 1.605}, "La": {"anions_around": 6.889, "median_bond_angstrom": 2.486}}, "largest_force_left_ev_angstrom": 0.041, "structure_from_learned_potential": {"lattice_angstrom": [[11.446, 0.0, 0.0], [0.0, 11.446, 0.0], [0.0, 0.0, 11.446]], "sites_fractional": [["Be", 0.8612, 0.3265, 0.1927], ["La", 0.2008, 0.7106, 0.8388], ["Be", 0.2597, 0.0502, 0.5941], ["O", 0.8829, 0.7805, 0.5121], ["O", 0.5929, 0.9014, 0.4537], ["La", 0.6714, 0.5263, 0.3], ["Be", 0.6481, 0.8915, 0.1439], ["O", 0.8639, 0.2561, 0.6243], ["Be", 0.1037, 0.9648, 0.653], ["La", 0.8145, 0.0802, 0.5307], ["O", 0.4986, 0.2175, 0.8304], ["Be", 0.4811, 0.8195, 0.1661], ["O", 0.6193, 0.3288, 0.9758], ["O", 0.2004, 0.0887, 0.709], ["Be", 0.5161, 0.5666, 0.0983], ["O", 0.2166, 0.6099, 0.2648], ["Be", 0.8252, 0.7957, 0.2221], ["O", 0.5812, 0.2053, 0.1718], ["O", 0.5081, 0.9506, 0.1779], ["O", 0.8072, 0.2428, 0.0867], ["O", 0.593, 0.7625, 0.1216], ["O", 0.6687, 0.3828, 0.5589], ["La", 0.242, 0.4146, 0.9621], ["Be", 0.0521, 0.3741, 0.2318], ["Be", 0.9912, 0.5071, 0.0679], ["O", 0.1586, 0.9914, 0.5237], ["O", 0.5431, 0.9803, 0.9101], ["Be", 0.4174, 0.3098, 0.764], ["O", 0.7228, 0.3111, 0.7767], ["La", 0.4282, 0.0915, 0.0338], ["O", 0.9315, 0.4515, 0.1745], ["O", 0.7317, 0.6971, 0.9519], ["Be", 0.4888, 0.3318, 0.9351], ["O", 0.7133, 0.1287, 0.9135], ["O", 0.9692, 0.0535, 0.3895], ["O", 0.7034, 0.713, 0.3945], ["Be", 0.7019, 0.6698, 0.0846], ["O", 0.58, 0.6032, 0.764], ["O", 0.3106, 0.1609, 0.3142], ["O", 0.3712, 0.6686, 0.4044], ["O", 0.085, 0.4252, 0.362], ["O", 0.9476, 0.8493, 0.2125], ["Be", 0.8657, 0.9209, 0.0072], ["Be", 0.0151, 0.318, 0.8709], ["O", 0.9219, 0.216, 0.8741], ["O", 0.6469, 0.5381, 0.09], ["Be", 0.6697, 0.2623, 0.0847], ["Be", 0.8548, 0.9122, 0.7194], ["Be", 0.6464, 0.2399, 0.867], ["La", 0.7131, 0.5011, 0.8835], ["Be", 0.2035, 0.4741, 0.3062], ["Be", 0.9886, 0.4947, 0.4261], ["Be", 0.0136, 0.787, 0.1024], ["O", 0.73, 0.9323, 0.0373], ["O", 0.2415, 0.0199, 0.0023], ["La", 0.4984, 0.061, 0.3696], ["O", 0.839, 0.7888, 0.7665], ["La", 0.6603, 0.767, 0.6059], ["O", 0.3182, 0.4502, 0.4027], ["O", 0.2257, 0.8243, 0.3463], ["Be", 0.0018, 0.5003, 0.8414], ["O", 0.9698, 0.9827, 0.6928], ["O", 0.5443, 0.5467, 0.4829], ["Be", 0.4534, 0.5507, 0.7707], ["Be", 0.6673, 0.013, 0.9505], ["O", 0.1416, 0.2652, 0.8467], ["O", 0.1578, 0.6727, 0.5057], ["O", 0.7655, 0.5915, 0.568], ["Be", 0.1909, 0.2332, 0.7084], ["Be", 0.2437, 0.8904, 0.0278], ["O", 0.3658, 0.751, 0.1786], ["Be", 0.6016, 0.284, 0.5027], ["Be", 0.8589, 0.7275, 0.8948], ["O", 0.986, 0.2518, 0.2444], ["O", 0.5463, 0.2752, 0.3832], ["O", 0.4416, 0.4255, 0.8349], ["O", 0.1184, 0.5417, 0.7747], ["La", 0.3978, 0.3287, 0.244], ["La", 0.5425, 0.7707, 0.8941], ["O", 0.1576, 0.8237, 0.114], ["Be", 0.6691, 0.8371, 0.3647], ["O", 0.392, 0.2981, 0.0295], ["Be", 0.1558, 0.6292, 0.1416], ["Be", 0.7246, 0.2922, 0.6404], ["O", 0.4484, 0.6141, 0.9946], ["La", 0.1208, 0.1939, 0.4005], ["La", 0.8627, 0.0731, 0.2171], ["La", 0.038, 0.8598, 0.4081], ["O", 0.9078, 0.5881, 0.3657], ["Be", 0.8398, 0.1625, 0.9713], ["O", 0.3446, 0.6165, 0.7188], ["Be", 0.9153, 0.5914, 0.2224], ["Be", 0.9789, 0.3496, 0.6261], ["O", 0.9181, 0.0447, 0.0133], ["Be", 0.6587, 0.2394, 0.2961], ["O", 0.3851, 0.0243, 0.5583], ["Be", 0.6535, 0.5116, 0.5545], ["O", 0.8026, 0.6686, 0.1831], ["O", 0.9439, 0.8135, 0.98], ["O", 0.1041, 0.2816, 0.6005], ["O", 0.0298, 0.432, 0.9645], ["Be", 0.2444, 0.8088, 0.2182], ["La", 0.3313, 0.8079, 0.5661], ["O", 0.2283, 0.6119, 0.0305], ["Be", 0.3449, 0.6895, 0.0428], ["O", 0.7488, 0.3428, 0.2742], ["O", 0.7129, 0.121, 0.3509], ["O", 0.6347, 0.1791, 0.5842], ["O", 0.4611, 0.5429, 0.2229], ["O", 0.9096, 0.599, 0.8589], ["Be", 0.8607, 0.2826, 0.7675], ["O", 0.7305, 0.8888, 0.2561], ["O", 0.1908, 0.3931, 0.1837], ["O", 0.9901, 0.4717, 0.5571], ["Be", 0.2286, 0.6853, 0.3869], ["O", 0.4879, 0.8407, 0.6976], ["O", 0.3133, 0.302, 0.6863], ["Be", 0.3682, 0.6379, 0.2652], ["La", 0.2129, 0.4697, 0.5957], ["La", 0.5342, 0.0442, 0.7042], ["O", 0.9515, 0.3918, 0.7651], ["O", 0.0207, 0.6338, 0.1261], ["Be", 0.4219, 0.5453, 0.4324], ["La", 0.0773, 0.0672, 0.8777], ["O", 0.7325, 0.9599, 0.6736], ["La", 0.954, 0.6498, 0.6533], ["Be", 0.8215, 0.6692, 0.4487], ["O", 0.3349, 0.8102, 0.9655], ["O", 0.1639, 0.8487, 0.7044]]}, "structure_after_r2scan": {"lattice_angstrom": [[11.13, -0.073, -0.044], [-0.073, 11.777, -0.07], [-0.044, -0.07, 11.505]], "sites_fractional": [["Be", 0.86, 0.32, 0.1875], ["La", 0.2427, 0.7042, 0.8189], ["Be", 0.2548, 0.0391, 0.6061], ["O", 0.8866, 0.7772, 0.5152], ["O", 0.55, 0.879, 0.4401], ["La", 0.6724, 0.5309, 0.2906], ["Be", 0.6442, 0.8962, 0.1445], ["O", 0.8659, 0.2612, 0.6301], ["Be", 0.0753, 0.9145, 0.6634], ["La", 0.8237, 0.0879, 0.5397], ["O", 0.5031, 0.2188, 0.8373], ["Be", 0.4755, 0.8216, 0.1592], ["O", 0.6301, 0.3223, 0.9905], ["O", 0.2265, 0.1084, 0.713], ["Be", 0.5083, 0.5685, 0.0883], ["O", 0.2119, 0.6085, 0.2618], ["Be", 0.8173, 0.7976, 0.2295], ["O", 0.5708, 0.192, 0.1778], ["O", 0.5011, 0.95, 0.172], ["O", 0.8124, 0.2258, 0.0911], ["O", 0.5918, 0.7678, 0.1179], ["O", 0.6586, 0.3815, 0.5742], ["La", 0.2512, 0.4274, 0.9599], ["Be", 0.0467, 0.3791, 0.2321], ["Be", 0.9888, 0.507, 0.0697], ["O", 0.1631, 0.9468, 0.5622], ["O", 0.5429, 0.9822, 0.9067], ["Be", 0.4351, 0.3161, 0.7677], ["O", 0.7256, 0.3128, 0.7859], ["La", 0.4263, 0.0954, 0.0303], ["O", 0.9241, 0.4491, 0.1715], ["O", 0.7331, 0.696, 0.9561], ["Be", 0.499, 0.3294, 0.9434], ["O", 0.7202, 0.1251, 0.9068], ["O", 0.9833, 0.057, 0.396], ["O", 0.7014, 0.717, 0.395], ["Be", 0.6994, 0.6734, 0.0847], ["O", 0.5935, 0.6083, 0.7623], ["O", 0.3078, 0.1637, 0.3112], ["O", 0.3741, 0.6618, 0.3967], ["O", 0.0805, 0.43, 0.361], ["O", 0.9434, 0.8498, 0.2159], ["Be", 0.8683, 0.9243, 0.005], ["Be", 0.0236, 0.3259, 0.8739], ["O", 0.9288, 0.2238, 0.8796], ["O", 0.6427, 0.5446, 0.0854], ["Be", 0.6752, 0.2679, 0.1092], ["Be", 0.8405, 0.9092, 0.7183], ["Be", 0.6544, 0.2386, 0.8771], ["La", 0.7146, 0.5006, 0.8871], ["Be", 0.202, 0.4753, 0.3026], ["Be", 0.9881, 0.5, 0.4294], ["Be", 0.0104, 0.7934, 0.1022], ["O", 0.7296, 0.9396, 0.0411], ["O", 0.2362, 0.0182, 0.9968], ["La", 0.4935, 0.0614, 0.3622], ["O", 0.8201, 0.7911, 0.7691], ["La", 0.6574, 0.7587, 0.606], ["O", 0.3167, 0.4495, 0.3953], ["O", 0.2287, 0.8211, 0.3452], ["Be", 0.0069, 0.5067, 0.8435], ["O", 0.9589, 0.9797, 0.6946], ["O", 0.5498, 0.5334, 0.4639], ["Be", 0.4727, 0.5413, 0.7666], ["Be", 0.6694, 0.0165, 0.9501], ["O", 0.1535, 0.2769, 0.8481], ["O", 0.157, 0.6723, 0.5015], ["O", 0.7646, 0.5898, 0.5592], ["Be", 0.2087, 0.2446, 0.7089], ["Be", 0.2371, 0.8919, 0.0246], ["O", 0.3635, 0.7473, 0.1776], ["Be", 0.5961, 0.2819, 0.5115], ["Be", 0.8585, 0.7291, 0.896], ["O", 0.9798, 0.258, 0.2499], ["O", 0.5458, 0.269, 0.3893], ["O", 0.47, 0.4261, 0.842], ["O", 0.127, 0.5473, 0.7787], ["La", 0.3996, 0.328, 0.242], ["La", 0.5551, 0.7771, 0.8945], ["O", 0.1546, 0.8305, 0.1165], ["Be", 0.6492, 0.8301, 0.3621], ["O", 0.3932, 0.3029, 0.0306], ["Be", 0.1522, 0.6279, 0.1384], ["Be", 0.7215, 0.2924, 0.6501], ["O", 0.4429, 0.621, 0.9847], ["La", 0.1232, 0.2119, 0.3981], ["La", 0.8666, 0.0695, 0.2182], ["La", 0.0367, 0.8586, 0.408], ["O", 0.9053, 0.588, 0.3645], ["Be", 0.8467, 0.1587, 0.9718], ["O", 0.3619, 0.5878, 0.7035], ["Be", 0.9141, 0.5965, 0.2232], ["Be", 0.9832, 0.3559, 0.6301], ["O", 0.9261, 0.0439, 0.0074], ["Be", 0.6531, 0.2348, 0.2995], ["O", 0.3804, 0.0272, 0.5486], ["Be", 0.6556, 0.5053, 0.547], ["O", 0.7981, 0.6726, 0.1871], ["O", 0.938, 0.8147, 0.984], ["O", 0.1112, 0.2873, 0.6025], ["O", 0.0327, 0.4391, 0.9652], ["Be", 0.2437, 0.8092, 0.216], ["La", 0.3499, 0.8209, 0.5331], ["O", 0.2227, 0.6199, 0.0261], ["Be", 0.3408, 0.6965, 0.0413], ["O", 0.7255, 0.3393, 0.2432], ["O", 0.7209, 0.1265, 0.354], ["O", 0.6351, 0.1803, 0.5916], ["O", 0.453, 0.5408, 0.2102], ["O", 0.9086, 0.6016, 0.8558], ["Be", 0.8654, 0.289, 0.7738], ["O", 0.7208, 0.8902, 0.2626], ["O", 0.1878, 0.395, 0.1836], ["O", 0.9919, 0.4737, 0.5595], ["Be", 0.2264, 0.6798, 0.385], ["O", 0.4754, 0.8381, 0.6991], ["O", 0.3291, 0.3186, 0.6879], ["Be", 0.3645, 0.635, 0.2578], ["La", 0.221, 0.4715, 0.5932], ["La", 0.527, 0.0466, 0.7061], ["O", 0.9581, 0.3956, 0.7683], ["O", 0.0149, 0.6317, 0.1279], ["Be", 0.4216, 0.5412, 0.4224], ["La", 0.0838, 0.08, 0.8672], ["O", 0.7219, 0.9562, 0.6593], ["La", 0.963, 0.6532, 0.6591], ["Be", 0.8208, 0.6682, 0.4505], ["O", 0.3372, 0.8162, 0.9709], ["O", 0.109, 0.8086, 0.7281]]}, "run_times": ["r²SCAN and HSE06 on the channel's crystal in our DFT code (8 atoms): 8 s on 16 vCPUs (Intel Xeon).", "melt, quench and vibrations of the glass with PET-MAD, 6 runs (129 atoms): 2,774 to 3,009 s each on 4 vCPUs (AMD EPYC).", "r²SCAN relaxation of the glass in our DFT code, 6 runs (129 atoms): 213 to 464 s each on 16 vCPUs (AMD EPYC, Intel Xeon).", "levels of the glass in our DFT code, once with HSE06 and twice with dielectric-dependent PBE0, 6 runs (129 atoms): 229 to 921 s each on 16 vCPUs (AMD EPYC, Intel Xeon).", "melt and quench of the insulator on the channel with PET-MAD, 10 runs (294 atoms): 1,230 to 1,752 s each on 16 vCPUs (AMD EPYC, Intel Xeon).", "r²SCAN relaxation of the stack in our DFT code, 10 runs (390 atoms): 127 to 499 s each on 16 vCPUs (AMD EPYC, Intel Xeon)."]}